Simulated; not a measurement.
{"formula": "Y2AuAl8", "space_group": "P4/mmm", "property": "Bader charges", "method": {"name": "r²SCAN, with Bader's analysis of the density", "program": "our DFT code", "known_error": "In our tests on over 100 crystals, our DFT code's and VASP's mean charges of an element differed by 0.01 e in the median, and by about 0.3 e at most, in perchlorates, where our DFT code's match a calculation with all the electrons."}, "notes": ["Sites are numbered by element in the order of the structure's list, and are given only where an element's atoms differ by 0.05 e or more.", "A Bader charge is not an oxidation state: in a salt it's usually smaller, and in an alloy it also counts how the atoms share the space.", "Our own script averages the atoms' charges, and gives any maximum of the density on a bond between two like atoms of a non-metal or metalloid to those atoms.", "Electrons between the atoms, as in an electride, count as an atom's unless the density has a maximum there.", "The values leave out spin–orbit coupling."], "structure": {"cell": {"a": 4.31, "c": 11.207}, "sites": [["Y", "2g", 0, 0, 0.3149], ["Au", "1a", 0, 0, 0], ["Al", "2e", 0, 0.5, 0.5], ["Al", "2h", 0.5, 0.5, 0.3054], ["Al", "4i", 0, 0.5, 0.1302]], "relaxed_in": "r²SCAN", "starting_structure": "a calculated one from the Alexandria database"}, "values": {"mean_charges_e": {"Y": 1.27, "Au": -3.83, "Al": 0.16}, "charges_of_unlike_sites_e": {"Al1": -0.47, "Al2": -0.27, "Al3": 0.69}, "mean_basin_volumes_Å3": {"Y": 15.7, "Au": 37.6, "Al": 17.4}}, "ground_state": {"method": "r²SCAN", "program": "our DFT code", "energy_above_hull_meV_per_atom": 78, "magnetic_order": "none"}, "run_times": {"this_property": ["Our DFT code, r²SCAN single point with Bader charges (11 atoms, 384 k-points): 23 s on 4 vCPUs (Intel Xeon)."]}}